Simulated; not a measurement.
{"formula": "PtInSb", "space_group": "F-43m", "property": "Bader charges", "method": {"name": "r²SCAN, with Bader's analysis of the density", "program": "our DFT code", "known_error": "In our tests on over 100 crystals, our DFT code's and VASP's mean charges of an element differed by 0.01 e in the median, and by about 0.3 e at most, in perchlorates, where our DFT code's match a calculation with all the electrons."}, "notes": ["A Bader charge is not an oxidation state: in a salt it's usually smaller, and in an alloy it also counts how the atoms share the space.", "Our own script averages the atoms' charges, and gives any maximum of the density on a bond between two like atoms of a non-metal or metalloid to those atoms.", "Electrons between the atoms, as in an electride, count as an atom's unless the density has a maximum there.", "The values leave out spin–orbit coupling."], "values": {"mean_charges_e": {"Pt": -1.12, "In": 0.79, "Sb": 0.33}, "mean_basin_volumes_Å3": {"Pt": 24.1, "In": 19.1, "Sb": 24.7}}, "structure": {"cell": {"a": 6.477}, "sites": [["Pt", "4a", 0, 0, 0], ["In", "4c", 0.25, 0.25, 0.25], ["Sb", "4d", 0.75, 0.75, 0.75]], "relaxed_in": "r²SCAN", "starting_structure": "a calculated one from the Open Quantum Materials Database"}, "ground_state": {"method": "r²SCAN", "program": "our DFT code", "energy_above_hull_meV_per_atom": 110, "magnetic_order": "none"}, "run_times": {"this_property": ["Our DFT code, r²SCAN single point with Bader charges (3 atoms, 15×15×15 k-mesh): 24 s on 4 vCPUs (Intel Xeon)."]}}